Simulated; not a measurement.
{"film": "amorphous In–Ga–Zn oxide (In:Ga:Zn = 10:1:1)", "defect": "an oxygen vacancy", "series": "Oxygen vacancies in amorphous In–Ga–Zn oxide (In:Ga:Zn = 10:1:1), from site to site", "method": "Plane-wave PAW DFT in our DFT code, at the one k-point (¼, ¼, ¼) and at the film's own fixed lattice. r²SCAN found the structures, with the middle of a smooth cutoff at 330 eV in the searches and then at 540 eV. HSE06, DD-PBE0 and HISS are single points at those structures, at 510 eV. DD-PBE0 has 1/ε∞ = 0.25 of exact exchange, by the film's calculated ε∞, and HISS is a double range-separated hybrid. An even number of electrons was relaxed without spin, and then tested for a lower magnetic state in r²SCAN, but in the hybrids only at saddles with a narrow gap. \"HSE06, relaxed\" is no single point, but has each structure converged again in HSE06. At each charge DFT relaxed starting structures about the site, and for a full shell that stayed there a learned potential proposed more. The lowest form at the site was taken, which needn't be the lowest in the cell. Where hops were searched, it then settled, step by step, into any lower minimum that it reaches with its electrons kept, either over less than 0.2 eV or, if that minimum is no hop away, by a way no higher than its lowest hop. Values are for the settled form unless they say otherwise. A vacancy lies at that O site of the perfect film which is left over when all O are matched to those by the least movement, so it can move while trapped electrons stay on some of the same metals. An ionised one often settles at another site, and its main level then includes that move. Annealing, which wasn't done, would let an ionised one find lower sites and the glass close up further about it, and so raise its levels. A formation energy has the Fermi level at the conduction edge, counts O from ½O₂ and H from ½H₂ at rest, and has Kumagai and Oba's correction for a charge's images. A level (q/q′) is the Fermi level at which those charges tie. Levels are counted from the same method's conduction edge in the perfect cell, with its atoms at rest, so a negative one is in the gap and a positive one in the band. That edge is at Γ, from a 2×2×2 mesh. Electrons that spread over more than a quarter of the atoms are the band's, and give no value. Atoms' shares and charges, lengths and harmonic wavenumbers are r²SCAN's. A free energy adds the ideal gas and three modes for each atom that comes or goes, and no other change in the film's vibrations or edges. To see whether the glass itself had relaxed, each full shell's form was undone, with any missing O put back in the best of up to 25 holes. A form one hop away wasn't, and may include such a gain. It's the end of one of the lowest few hops, and others may end lower. In, Ga and Zn count as bonded to O within 2.65, 2.35 and 2.5 Å, and to H within 2.45, 2.2 and 2.25. A bond to O is broken or made if it passes that by 0.15 Å on both sides. Coordinates are in Å from the O, the vacant site, the H or the middle of two H.", "film's_making": "The film is modelled by 7 cubic, periodic and stoichiometric cells of 177 atoms, with no surface and no hydrogen of their own. A learned potential cooled each from a melt, at 30 K/ps from 1,900 to 700 K, at no pressure. Most compositions were cooled more slowly, but those like this one then tend to crystallise. 1 more of this film's cells was dropped for beginning to crystallise. r²SCAN relaxed the cells to zero pressure, though a cube keeps a shear stress of about 1 GPa, and aged them: it put a vacancy (neutral, and +2) or a proton at each O, or a hydride beside each metal atom, relaxed, undid that and relaxed again, and kept any form that was over 0.04 eV lower with no O–O or metal–metal bond. A wider search can still find lower ones. A sputtered or ALD film isn't made so, and its structure may differ.", "known_errors": "At 34 sites r²SCAN's search was repeated with twice the effort and another seed. Of their 60 forms, 49 kept their energy within 0.05 eV. Seven came out lower, by up to 0.4 eV (about 30% of r²SCAN's gap), and four higher, by up to 0.75. Forms in five compositions were relaxed again in cells eight times as large, in r²SCAN at the lower cutoff and with no new search. Some bare vacancies then gave their electrons to the band, and fell by 0.4 to 1.5 eV (30% of r²SCAN's gap or more), so the small cell can hold forms that a film wouldn't. They were all three neutral ones whose filled level lay within 0.3 eV of the conduction edge, three of 13 from there to 0.7, and seven of nine at +1 within 0.6, but none of 13 deeper forms. With electrons kept at the defect, 39 levels moved by 0.05 eV (root mean square; 4% of that gap), and 81 formation energies by 0.06, but 20 others, in which more than five atoms move over 0.5 Å, by 0.18 (15%). At the same structures, 16 r²SCAN levels differed in VASP by 0.04 eV, and 40 formation energies by 0.07 (root mean squares; 3 and 5% of the gap). From each method's conduction edge, 29 levels lay on average 0.57 eV higher in r²SCAN than in the RPA with G₀W₀'s edge, and 0.40 higher in HSE06 (19 and 14% of G₀W₀'s gap). DD-PBE0's and HISS's differed from the RPA's by 2 and 5% of it (root mean squares), though their gaps are 17% wider. Where the ionised vacancy barely stays at its site, how far it settles depends on the search. ", "lab_check": "We found no measured thermodynamic level or formation energy of this defect in an amorphous film, so those and their trends with composition are unchecked. In crystalline ZnO, each method makes the vacancy deep, with no stable +1 charge, as is observed. Its filled level's depth there was 32% (1.0 eV) less than its absorption peak's energy in HSE06, which misses our bar of 0.8 eV, and 9 to 11% less in DD-PBE0 and HISS. With no bar set, 53 neutral vacancies' filled levels in amorphous InGaZnO₄ were compared with the mean optical depths of states in two sorts of transistor, which were put down to vacancies only by comparison with DFT. On average HSE06's were 17 and 31% too shallow, DD-PBE0's 36 and 13% too deep, and HISS's within 15%. HSE06's gap of amorphous InGaZnO₄ is 21% under measured ones, and DD-PBE0's and HISS's are 8 to 9% over.", "cell": {"atoms": "In60 Ga6 Zn6 O105", "side_Å": 13.43, "film's_density_g/cm³": 6.57}, "site": "cell 7, site 116 (In3Ga), an O that was chosen at random, apart from its cell's others", "that_O_in_the_perfect_film": {"its_metals_(and_how_many_O_each_has)": "Ga at 1.86 Å (5 O), In at 2.18 Å (5 O), In at 2.24 Å (6 O), In at 2.28 Å (5 O)", "Bader_charge_e": -1.32, "electron's_potential_energy_over_the_mean_at_O_eV": -0.59, "atoms_within_3.5_Å_xyz": "O 0.00 0.00 0.00; Ga -0.31 1.62 0.86; In 0.27 -2.03 0.76; In 1.14 -0.27 -1.91; In -2.06 -0.36 -0.91; O 1.51 -2.09 -0.87; O -2.36 1.44 0.04; O -1.66 -2.33 -0.12; O -0.98 -0.50 -2.68; O 1.57 2.02 1.47; O -0.83 1.35 2.61; O -1.00 -1.71 2.60; O 0.82 1.63 -2.82; O -0.46 3.35 0.25"}, "cell's_gap_eV": {"r²SCAN": 1.16}, "calculated_static_permittivity_in_the_correction": 14.6, "charges": [{"charge": "+2", "starting_structures": "26, of which 5 went to another place or bonding", "has_settled_at_another_O_site": {"its_metals_(and_how_many_O_each_has)": "Ga at 2.01 Å (5 O), In at 2.09 Å (5 O), In at 2.26 Å (5 O), In at 2.38 Å (6 O)", "Bader_charge_e": -1.3, "electron's_potential_energy_over_the_mean_at_O_eV": -0.01}, "from_the_chosen_site_Å": 2.95, "film's_change": {"furthest_move": "O by 2.94 Å", "move_over_0.5_Å": "12 O, 4 In and 1 Ga", "bonds_broken": "9 In–O and 1 Ga–O", "bonds_made": "11 In–O"}, "atoms_within_3.5_Å_xyz": "Ga -2.08 -0.56 -0.56; In 0.01 2.15 -0.93; O -1.80 1.14 -1.15; O -2.02 -1.04 1.17; In -0.67 -0.22 2.68; O -1.50 1.47 1.84; O 0.79 2.55 0.91; O 1.02 -1.29 2.34; O 1.14 1.21 -2.40; O -1.52 -2.06 -1.47", "formation_energy_eV": {"r²SCAN": 2.41}, "of_which_the_images'_correction_in_r²SCAN_eV": 0.33, "a_lower_form_one_hop_away": {"hop": "the vacancy moves", "barrier_in_r²SCAN_eV": 1.08, "formation_energy_eV": {"r²SCAN": 2.09}}, "formation_energy_at_the_chosen_site,_before_it_settles_eV": {"r²SCAN": 3.27}}, {"charge": "+1", "starting_structures": "5, of which 5 gave electrons to the conduction band", "no_form": "r²SCAN found none here, and the hybrids weren't tried."}, {"charge": "0", "starting_structures": "35, of which 6 gave electrons to the conduction band", "trapped_electrons": {"of_the_highest_filled_level": "Ga with 3 O has 24% (and gains 0.86 e), In with 4 O has 8% (and gains 0.24 e)", "closest_of_those_metals": "Ga–In at 2.88 Å, against 3.19 in the perfect film"}, "film's_change": {"furthest_move": "O by 0.80 Å", "move_over_0.5_Å": "2 O and 2 In", "bonds_broken": "2 In–O", "bonds_made": "3 In–O"}, "atoms_within_3.5_Å_xyz": "Ga -0.19 1.31 0.70; In -1.98 -0.33 -0.84; In 1.11 -0.19 -1.87; O 1.42 -1.96 -0.78; O 1.54 1.87 1.40; In 0.27 -2.70 0.76; O -1.65 -2.29 -0.13; O -0.96 -0.46 -2.67; O -0.85 1.21 2.47; O -0.62 3.09 0.21; O -3.02 1.40 -0.40; O -0.98 -1.89 2.60; O 0.80 1.68 -2.84", "trapped_electrons'_Kohn–Sham_level_eV": {"r²SCAN": -0.57}, "formation_energy_eV": {"r²SCAN": 3.92}}], "level_(+2/0)_from_the_conduction_edge_eV": {"r²SCAN": 0.76}, "that_level_with_the_lower_forms_one_hop_away_eV": {"r²SCAN": 0.92}, "stable_charge_at_the_conduction_edge,_before_any_hop": {"r²SCAN": "+2"}, "those_methods_agree_on_it": true, "levels_with_every_charge_at_the_chosen_site_eV": {"(+2/0)": {"r²SCAN": 0.33}}, "notes": ["At charge +2, the film doesn't go back once the defect is undone, but in r²SCAN stays 0.06 eV over where it began.", "At charge 0, relaxing in HSE06 led to another structure, with a move of 0.5 Å, so that has no value.", "At charge 0, the film doesn't go back once the defect is undone, but in r²SCAN stays 0.08 eV over where it began.", "HSE06's relaxation of the perfect film moved an atom by 0.6 Å, so its formation energies may include a change of the film's own."], "note_on_the_runs": "A run of rough relaxations has up to four, with the time of all and the steps of the longest.", "run_times": ["rough r²SCAN relaxations of a search, in our DFT code, 30 runs (176 to 177 atoms): 61 to 700 s each on 8 vCPUs (AMD EPYC, Intel Xeon).", "relaxations with a learned potential, and not DFT, 2 runs (176 atoms): 7 to 8 s each on one shared H100.", "rough r²SCAN relaxations of a search, in our DFT code, 12 runs (176 to 177 atoms): 230 to 1,725 s each on 4 vCPUs (AMD EPYC, Intel Xeon).", "r²SCAN relaxation and single point, in our DFT code, 5 runs (176 to 177 atoms): 219 to 468 s each on 8 vCPUs (AMD EPYC, Intel Xeon).", "single points in HSE06, DD-PBE0, HISS, with the search for lower states, in our DFT code, 3 runs (176 atoms): 55 to 60 s each on one H100.", "HSE06 relaxation and single point, in our DFT code, 3 runs (176 atoms): 23 to 39 s each on one H100.", "the molecule O₂ in each method, in our DFT code (2 atoms): 82 s on one H200.", "r²SCAN force constants by finite differences, in our DFT code (177 atoms): 217 s on 8 vCPUs (AMD EPYC).", "rough r²SCAN relaxations of a search, in our DFT code (177 atoms): 9 s on one H200.", "r²SCAN relaxation and single point, in our DFT code (177 atoms): 16 s on one H200.", "single points in HSE06, DD-PBE0, HISS, with the search for lower states, in our DFT code (177 atoms): 48 s on one H200.", "HSE06 relaxation and single point, in our DFT code (177 atoms): 28 s on one H200.", "single points in r²SCAN, HSE06, DD-PBE0, HISS, with the search for lower states, in our DFT code (177 atoms): 148 s on one H200.", "single points in HSE06, with the search for lower states, in our DFT code (177 atoms): 44 s on one H200."]}